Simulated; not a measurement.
{"material": "amorphous Si₆₂Ca₃₈ oxynitride with 22% N", "nominal_atomic_percent": {"Ca": 15.45, "N": 13.05, "O": 46.29, "Si": 25.21}, "how_its_cells_were_made": "The learned potential PET-MAD-S 1.6 cooled 6 melts of about 100 atoms (starting temperature 3800 to 4100 K) at 85 to 90 K/ps, with its pressure corrected to DFT's, to 45% of their starting temperature, and then to 300 K in a few ps. VASP, in r²SCAN+rVV10 without spin, then relaxed each glass's atoms and volume at 0 K. Springs kept the hot anions from pairing. So fast a quench leaves more disorder than a real glass has, and the composition may really crystallise or unmix.", "cell": "Number 6 of 6. One cell's values scatter about the glass's.", "atoms_in_the_cell": {"Ca": 15, "N": 12, "O": 45, "Si": 24}, "structure": {"method": "A learned potential's quench, last relaxed in r²SCAN+rVV10 by our DFT code.", "cubic_cell_side_angstrom": 10.855, "positions_angstrom": {"Ca": [[7.71, 3.86, 8.81], [9.6, 3.99, 5.26], [0.07, 1.34, 7.58], [7.15, 4.36, 2.63], [5.33, 7.72, 7.46], [2.05, 6.96, 8.6], [0.31, 8.29, 2.21], [10.0, 6.07, 0.0], [2.64, 2.26, 9.78], [9.32, 7.13, 7.63], [8.48, 7.92, 4.65], [5.81, 1.31, 0.42], [4.57, 6.77, 3.43], [4.85, 2.85, 4.66], [4.56, 8.99, 10.81]], "N": [[1.44, 0.09, 9.27], [7.12, 10.35, 3.1], [9.43, 9.35, 6.56], [9.98, 3.89, 10.09], [3.51, 3.65, 6.33], [7.63, 10.52, 0.3], [6.56, 9.41, 6.25], [1.28, 3.36, 8.24], [2.34, 5.15, 1.88], [8.81, 8.46, 1.96], [9.77, 1.06, 9.88], [4.1, 3.33, 0.6]], "O": [[3.41, 7.64, 1.54], [1.02, 2.66, 5.69], [7.9, 10.72, 8.29], [8.09, 0.69, 5.57], [5.99, 5.02, 10.19], [6.03, 7.67, 9.67], [5.57, 0.63, 4.85], [1.12, 10.48, 6.14], [7.15, 6.64, 3.28], [0.54, 10.74, 1.0], [0.91, 7.85, 6.42], [1.46, 6.44, 4.03], [7.76, 2.68, 0.06], [7.07, 2.24, 3.48], [3.37, 8.95, 8.7], [7.53, 6.33, 0.78], [3.9, 6.03, 7.81], [5.23, 6.19, 5.41], [0.71, 3.83, 3.67], [4.1, 0.36, 9.85], [7.49, 6.66, 6.53], [6.05, 8.33, 1.7], [1.25, 7.11, 0.15], [3.48, 5.83, 10.43], [4.74, 10.59, 1.66], [4.28, 3.71, 8.9], [9.42, 0.16, 2.57], [1.35, 5.25, 6.33], [5.0, 9.04, 3.94], [8.16, 6.08, 9.23], [3.75, 9.76, 5.88], [10.53, 5.89, 2.23], [7.39, 4.46, 4.92], [9.58, 3.69, 7.46], [9.98, 6.24, 5.39], [2.8, 1.21, 4.84], [6.04, 4.47, 7.15], [2.98, 2.86, 3.17], [3.09, 0.68, 7.48], [0.78, 1.26, 3.32], [0.04, 5.86, 8.64], [4.89, 4.53, 2.88], [10.21, 2.32, 1.37], [9.9, 9.48, 9.85], [10.77, 8.89, 4.26]], "Si": [[3.58, 3.95, 2.09], [5.65, 9.69, 2.58], [7.98, 10.23, 6.68], [8.59, 10.6, 9.79], [0.15, 10.71, 10.23], [6.6, 5.49, 5.88], [8.28, 10.08, 1.82], [0.08, 9.22, 5.8], [4.45, 4.51, 10.31], [0.71, 6.47, 5.5], [7.13, 0.82, 4.2], [2.68, 0.13, 6.02], [5.28, 9.92, 5.32], [10.7, 4.22, 8.6], [2.58, 6.49, 0.81], [9.39, 2.51, 10.8], [4.38, 4.55, 7.43], [6.88, 6.41, 10.12], [1.89, 3.73, 6.69], [7.47, 7.48, 1.95], [0.97, 5.25, 2.91], [3.02, 10.52, 8.84], [10.7, 0.96, 2.07], [1.68, 2.37, 4.11]]}}, "density": {"method": "The volume that VASP's r²SCAN+rVV10 gave after the learned potential's quench.", "known_error": "It was 4% from the measured density (root mean square) in 45 oxide glasses and dense films.", "g_per_cm3": 2.81}, "thermal_conductivity": {"method": "Calculated by the harmonic theory of Allen and Feldman, in r²SCAN+rVV10 without spin, by our plane-wave PAW DFT code. That relaxed the cell's atoms again at its volume, to 0.003 eV/Å, and found its force constants by perturbation theory, at 500 eV and Γ. They were interpolated to 4×4×4 wavevectors, with the long-ranged forces of the Born charges. A mode's diffusivity sums its couplings to the others by the heat flux, and we gave that sum's delta function a Gaussian's standard deviation of 1.4 meV, which is four spacings of the lower half of the modes. The modes have Bose–Einstein statistics, and the structure is frozen at every temperature. Anharmonicity, the long free paths of sound waves, any electrons' heat and a film's interfaces are left out.", "known_error": "It usually reads low, and it failed its check on films. For about 55 bulk oxide glasses at room temperature, it gave a median 0.8 of the measured value, and 0.65 to 1.1 for eight in ten. About a quarter of those were measured as diffusivities, which we multiplied by our own heat capacities. For 19 oxide and nitride films the median was 0.8 too, but that range was 0.5 to 1.6, and it predicted the changes between one laboratory's films no better than assuming none. In–Zn and In–Ga–Zn oxides read 0.45 to 0.75, and no oxide of Hf or Zr could be checked. Other temperatures are nearly unchecked, and the cold values can be much lower still, as Si₃N₄'s was at 100 K.", "at_300_k_w_per_m_k": 0.878, "along_x_y_and_z_at_300_k_w_per_m_k": [0.851, 0.756, 1.03], "by_temperature_w_per_m_k": {"100 K": 0.449, "150 K": 0.623, "200 K": 0.739, "250 K": 0.819, "300 K": 0.878, "400 K": 0.956, "500 K": 1.0, "600 K": 1.03}}, "dielectric_response": {"method": "Perturbation theory in r²SCAN+rVV10 by our DFT code, on a shifted 2×2×2 mesh, with the ions' part from the harmonic modes at Γ. One soft mode can dominate that part in a cell.", "known_error": "These weren't themselves checked against measurements. In 356 oxide cells both constants were a median 2% above those of a method in VASP, whose static constant erred by about 25% against measured oxides. That one was 1.6 to 1.8 times too high for five of nine films with much La or Zr, and only 0.4 to 0.6 of the four highest measured constants, those of Nb₂O₅, SrTa₂O₆, LaLuO₃ and a bismuth borate.", "electronic_dielectric_constant": 2.88, "static_dielectric_constant": 9.02, "mean_born_charges_e": {"Ca": 2.37, "N": -2.17, "O": -1.84, "Si": 3.05}}, "run_times": ["r²SCAN+rVV10 relaxation, perturbation theory with a field and Allen–Feldman sums in our DFT code (96 atoms): 366 s on 16 vCPUs (AMD EPYC)."]}